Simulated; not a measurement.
{"formula": "CuTa2F12", "space_group": "P-1", "property": "electric field gradients and quadrupole couplings", "method": {"name": "r²SCAN+U+rVV10 (U = 3 eV on Cu)", "program": "dft", "known_error": "In our tests on 74 crystals, none a known magnet or with a U, 83 quadrupole couplings lay typically 10% from the measured ones, but small ones can be far off, and in four salts with nearly degenerate d orbitals Fe's Mössbauer splittings were mostly 1.6 to 3 times too large."}, "notes": ["The gradients are for atoms at rest. Vzz is the tensor's principal value of largest size. A coupling is the size of eQVzz/h, for the isotope's tabulated quadrupole moment Q (Stone, IAEA, INDC(NDS)-0833, 2021). A site's number counts its element's sites in the structure's order.", "Spin–orbit coupling is left out, which can move the gradients at and beside Ta. In our tests it moved some heavy elements' by next to nothing, and Bi's in Bi₂Se₃ by over half.", "The gradients are those of the magnetic state, whose order, uneven filling of the orbitals or slight distortion can give a site a gradient or an asymmetry that the structure's symmetry forbids. Where it makes a site's atoms differ, the largest is given. An NQR line leaves out the hyperfine field of that order, which would split it.", "The remaining notes are on the crystal's structure and ground state.", "In our tests on five chlorides and bromides, the gap in r²SCAN with a U was up to 1.5 eV too narrow. We have tested no fluoride, whose gap may be several eV too narrow.", "r²SCAN+U+rVV10 can choose the wrong magnetic order, or give one to a crystal that really has none."], "caution": "Some of these results are doubtful; see the notes after them.", "structure": {"cell": {"a": 4.931, "b": 5.32, "c": 8.69, "alpha": 74.84, "beta": 88.76, "gamma": 63.41}, "sites": [["Cu", "1a", 0, 0, 0], ["Ta", "2i", 0.2251, 0.5144, 0.7284], ["F", "2i", 0.1937, 0.2582, 0.2823], ["F", "2i", 0.1877, 0.247, 0.9333], ["F", "2i", 0.1935, 0.2604, 0.6278], ["F", "2i", 0.2564, 0.737, 0.8715], ["F", "2i", 0.2928, 0.7434, 0.5485], ["F", "2i", 0.3449, 0.73, 0.2019]], "relaxed_in": "r²SCAN+U+rVV10 (U = 3 eV on Cu)", "starting_structure": "a guess, made by putting other elements into another crystal's structure, and relaxing or resizing it with learned potentials"}, "values": {"sites": {"Cu": {"Vzz_1e21_V_per_m2": 26.1, "asymmetry": 0.82, "Vzz_axis": "towards a neighbouring F", "isotope": "63Cu", "quadrupole_coupling_size_MHz": 139, "highest_NQR_line_MHz": 76.8}, "Ta": {"Vzz_1e21_V_per_m2": -9.92, "asymmetry": 0.92, "isotope": "181Ta", "quadrupole_coupling_size_MHz": 760, "highest_NQR_line_MHz": 148}, "F1": {"Vzz_1e21_V_per_m2": 3.92, "asymmetry": 0.21}, "F2": {"Vzz_1e21_V_per_m2": 11.3, "asymmetry": 0.27}, "F3": {"Vzz_1e21_V_per_m2": 3.73, "asymmetry": 0.09}, "F4": {"Vzz_1e21_V_per_m2": 9.11, "asymmetry": 0.14}, "F5": {"Vzz_1e21_V_per_m2": 3.42, "asymmetry": 0.09}, "F6": {"Vzz_1e21_V_per_m2": 6.94, "asymmetry": 0.2}}}, "ground_state": {"method": "r²SCAN+U+rVV10", "program": "dft", "energy_above_hull_meV_per_atom": 0, "magnetic_order": "ferromagnetic", "kind_of_order_is_decided_in_this_method": false}, "notes_on_the_results": {"notes": ["By Löwdin's projections, Cu's d orbitals hold 9.11 electrons, and dxy + dx²−y² − (dxz + dyz)/2 − dz² is +0.74, with z along the axis of Vzz. These counts move charge from anions to cations, so they compare only between sites with like neighbours, and to about 0.03 electron. A positive imbalance makes Vzz more positive, but uneven p orbitals, which aren't counted, often outweigh it.", "Where the asymmetry is near 1, Vzz's sign and axis say little.", "The remaining notes are on the crystal's structure and ground state.", "The magnetic order is undecided, since the lowest states are too close to rank with confidence.", "The electrons with a U may settle in several states, and this is the lowest that a search found in this cell."]}, "run_times": {"this_property": ["r²SCAN+U+rVV10 single point with electric field gradients (15 atoms, 224 k-points, spin-polarised): 52 s on 16 vCPUs (AMD EPYC).", "r²SCAN+U+rVV10 single point (15 atoms, 224 k-points, spin-polarised): 63 s on 16 vCPUs (AMD EPYC).", "Together these used 31 vCPU-minutes."]}}